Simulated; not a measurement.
{"formula": "LaMgAu4Zn2", "space_group": "R-3m", "property": "Bader charges", "method": {"name": "r²SCAN, with Bader's analysis of the density", "program": "our DFT code", "known_error": "In our tests on over 100 crystals, our DFT code's and VASP's mean charges of an element differed by 0.01 e in the median, and by about 0.3 e at most, in perchlorates, where our DFT code's match a calculation with all the electrons."}, "notes": ["Sites are numbered by element in the order of the structure's list, and are given only where an element's atoms differ by 0.05 e or more.", "A Bader charge is not an oxidation state: in a salt it's usually smaller, and in an alloy it also counts how the atoms share the space.", "Our own script averages the atoms' charges, and gives any maximum of the density on a bond between two like atoms of a non-metal or metalloid to those atoms.", "Electrons between the atoms, as in an electride, count as an atom's unless the density has a maximum there.", "The values leave out spin–orbit coupling."], "values": {"mean_charges_e": {"La": 1.71, "Mg": 1.63, "Au": -1.05, "Zn": 0.42}, "charges_of_unlike_sites_e": {"Au1": -0.99, "Au2": -1.1}, "mean_basin_volumes_Å3": {"La": 21.8, "Mg": 5.4, "Au": 25.3, "Zn": 13.9}}, "structure": {"cell": {"a": 4.48, "c": 26.968}, "sites": [["La", "3a", 0, 0, 0], ["Mg", "3b", 0, 0, 0.5], ["Au", "6c", 0, 0, 0.1286], ["Au", "6c", 0, 0, 0.3993], ["Zn", "6c", 0, 0, 0.2373]], "relaxed_in": "r²SCAN", "starting_structure": "a calculated one from the Alexandria database"}, "ground_state": {"method": "r²SCAN", "program": "our DFT code", "energy_above_hull_meV_per_atom": 60, "magnetic_order": "none"}, "run_times": {"this_property": ["Our DFT code, r²SCAN single point with Bader charges (8 atoms, 722 k-points): 31 s on 4 vCPUs (AMD EPYC)."]}}